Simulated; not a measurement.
{"formula": "Sc4CP2", "space_group": "Pbam", "property": "Bader charges", "method": {"name": "r²SCAN, with Bader's analysis of the density", "program": "our DFT code", "known_error": "In our tests on over 100 crystals, our DFT code's and VASP's mean charges of an element differed by 0.01 e in the median, and by about 0.3 e at most, in perchlorates, where our DFT code's match a calculation with all the electrons."}, "notes": ["A Bader charge is not an oxidation state: in a salt it's usually smaller, and in an alloy it also counts how the atoms share the space.", "Our own script averages the atoms' charges, and gives any maximum of the density on a bond between two like atoms of a non-metal or metalloid to those atoms.", "Electrons between the atoms, as in an electride, count as an atom's unless the density has a maximum there."], "caution": "The crystal's structure or ground state is in some doubt; see the notes after the results.", "values": {"mean_charges_e": {"Sc": 1.6, "C": -2.41, "P": -1.99}, "mean_basin_volumes_Å3": {"Sc": 11.4, "C": 20.9, "P": 29.4}}, "structure": {"cell": {"a": 6.512, "b": 10.459, "c": 3.684}, "sites": [["Sc", "4g", 0.1233, 0.1966, 0], ["Sc", "4h", 0.218, 0.9471, 0.5], ["C", "2a", 0, 0, 0], ["P", "4h", 0.0863, 0.6787, 0.5]], "relaxed_in": "r²SCAN", "starting_structure": "a calculated one from the Alexandria database"}, "ground_state": {"method": "r²SCAN", "program": "our DFT code", "energy_above_hull_meV_per_atom": 13, "magnetic_order": "ferromagnetic", "kind_of_order_is_decided_in_this_method": false}, "notes_on_the_results": {"notes": ["The remaining notes are on the crystal's structure and ground state.", "The magnetic order is undecided, since a rougher run with opposed spins, which are slight within the atomic spheres, ended near or below parallel spins and wasn't followed up. DFT often gives a metal weak moments that the real one lacks, so this one's may not be real."]}, "run_times": {"this_property": ["Our DFT code, r²SCAN single point with Bader charges (14 atoms, 352 k-points, spin-polarised): 43 s on 16 vCPUs (AMD EPYC)."]}}